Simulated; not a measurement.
{"formula": "Ca2(C2O4)Cl2·2H2O", "space_group": "C2/m", "property": "lattice thermal conductivity", "of": {"temperature_K": 300}, "method": {"name": "the phonons' Boltzmann equation with three-phonon, four-phonon and isotope scattering, and wave-like tunnelling between branches, on forces from r²SCAN", "program": "The DFT code, and phono3py 4.13, with our own scripts for the force constants, the four-phonon rates and the isotopes' scattering", "known_error": "In our test of r²SCAN near 300 K on 44 crystals that are bonded in three dimensions, it lay typically 13% above single crystals' measured values and 50% above polycrystals', and one in ten was off by a factor of 2. None of those was a metal or a magnet, or held hydrogen. Our first tests had four-phonon rates from the quartic constants alone. With this record's method, on r²SCAN's or r²SCAN+rVV10's forces from the DFT code, 68 crystals' conductivities near 300 K lay a median of 12% above their measured values, and missed them by a factor of 1.3 on average. Most of those have no molecular ion."}, "notes": ["The conductivity is a mean over directions, for the perfect lattice as it is at 0 K, whether or not that survives to this temperature.", "The force constants were fitted to the forces in 86 randomly displaced supercells, with Born charges found by perturbation theory with r²SCAN.", "The strongest bonds set the cubic forces' share, which says little of a loosely held atom.", "The carriers' medians are weighted by the heat that each mode carries, and that of the free path needn't be the product of the other two. These medians follow whichever modes still carry the heat, so more scattering can raise them.", "Branches are counted from the lowest at each wavevector.", "The phonons' mesh has 490 wavevectors, and a listed mode's share of the heat is that of all its equivalent wavevectors together. The modes nearest Γ also stand for the longer waves that the mesh misses, so their shares, and those of the lowest frequencies, depend on the mesh.", "Tunnelling between branches is in the conductivity, and is left out of the shares of the heat and of the medians.", "Hydrogen's zero-point motion is large, and its effect on the force constants is left out. In our test, r²SCAN gave LiH 1.5 times its measured conductivity, and NaH 3 times a pressed pellet's.", "An element's sites are numbered in the order in which the structure lists them.", "Wavevectors q are in the reciprocal axes of the conventional cell.", "The remaining notes are on the crystal's structure and ground state.", "The gap in r²SCAN is typically 20 to 30% too narrow, by our tests."], "structure": {"cell": {"a": 9.779, "b": 7.346, "c": 6.931, "beta": 130.84}, "sites": [["Ca", "4i", 0.1364, 0, 0.8866], ["H", "8j", 0.0903, 0.2722, 0.5282], ["C", "4g", 0, 0.3942, 0], ["O", "4h", 0, 0.1895, 0.5], ["O", "8j", 0.1108, 0.3178, 0.9916], ["Cl", "4i", 0.2362, 0, 0.3784]], "relaxed_in": "r²SCAN", "starting_structure": "a measured one from the Crystallography Open Database"}, "values": {"conductivity_W_per_m_K": 3.4, "conductivity_by_axis_W_per_m_K": {"a": 4.7, "b": 2.9, "c": 3.3}, "principal_conductivities_W_per_m_K": [2.6, 2.9, 4.8], "isotopically_pure_conductivity_W_per_m_K": 3.5, "conductivity_in_100_nm_grains_W_per_m_K": 2.8, "conductivity_by_axis_within_one_100_nm_grain_W_per_m_K": {"a": 3.8, "b": 2.4, "c": 2.7}, "frequency_below_which_heat_is_carried_in_100_nm_grains_cm-1": {"50%": 81, "90%": 182}, "percent_of_heat_by_the_lowest_three_branches_in_100_nm_grains": 72, "lattice_thermal_diffusivity_mm2_per_s": 1.6, "isochoric_heat_capacity_MJ_per_m3_K": 2.16, "heat_carriers": {"median_free_path_nm": 17, "median_speed_km_per_s": 3.1, "median_lifetime_ps": 4.7, "percent_of_heat_capacity_that_carries_half_the_heat": 1.3}, "frequency_below_which_heat_is_carried_cm-1": {"50%": 71, "90%": 168}, "percent_of_heat_by_frequency_cm-1": {"0 to 25": 5, "25 to 50": 20, "50 to 75": 28, "75 to 100": 18, "100 to 125": 10, "125 to 150": 6, "150 to 175": 4, "175 to 200": 3, "200 to 225": 2, "over 225": 4}, "percent_of_heat_by_branch": {"1": 28, "2": 22, "3": 27, "4": 3, "5": 3, "6": 2, "7 to 48": 15}, "modes_that_carry_the_most_heat": [{"branch": 3, "at": "q = (1/5, 0, −1/7)", "equivalent_wavevectors": 2, "frequency_cm-1": 52, "speed_km_per_s": 7.4, "lifetime_ps": 15, "percent_of_heat": 4.0}, {"branch": 3, "at": "q = (1/5, 0, 0)", "equivalent_wavevectors": 2, "frequency_cm-1": 60, "speed_km_per_s": 7.2, "lifetime_ps": 10.0, "percent_of_heat": 3.0}, {"branch": 3, "at": "q = (1/5, 1/7, 0)", "equivalent_wavevectors": 4, "frequency_cm-1": 71, "speed_km_per_s": 6.5, "lifetime_ps": 4.7, "percent_of_heat": 1.8}, {"branch": 3, "at": "q = (0, 1/7, 1/7)", "equivalent_wavevectors": 4, "frequency_cm-1": 55, "speed_km_per_s": 4.8, "lifetime_ps": 8.3, "percent_of_heat": 1.8}, {"branch": 3, "at": "q = (1/5, 1/7, −1/7)", "equivalent_wavevectors": 4, "frequency_cm-1": 65, "speed_km_per_s": 6.5, "lifetime_ps": 4.9, "percent_of_heat": 1.7}, {"branch": 1, "at": "q = (1/5, 0, 0)", "equivalent_wavevectors": 2, "frequency_cm-1": 30, "speed_km_per_s": 3.6, "lifetime_ps": 22, "percent_of_heat": 1.7}, {"branch": 3, "at": "q = (0, 0, 1/7)", "equivalent_wavevectors": 2, "frequency_cm-1": 44, "speed_km_per_s": 4.6, "lifetime_ps": 12, "percent_of_heat": 1.5}, {"branch": 1, "at": "q = (0, 1/7, 0)", "equivalent_wavevectors": 2, "frequency_cm-1": 18, "speed_km_per_s": 2.8, "lifetime_ps": 43, "percent_of_heat": 1.4}], "heat_capacity_weighted_anharmonic_linewidth_percent_of_frequency": 2.3, "cubic_forces_at_classical_thermal_displacements_percent_of_harmonic": 15, "four_phonon_percent_of_heat_carrying_phonons_scattering": 8, "tunnelling_percent_of_conductivity": 8}, "ground_state": {"method": "r²SCAN", "program": "dft", "energy_above_hull_meV_per_atom": 2, "magnetic_order": "none"}, "notes_on_the_results": {"notes": ["The isotopes' scattering is by Tamura's formula, with each atom's density of modes from our own sum over 20,833 wavevectors, in place of phono3py's widths.", "The four-phonon rates are our own sum of the golden rule. Beside the quartic constants, their amplitude has the cubic ones in second order, which cancel much of the quartic term where stiff bonds swing.", "Resonances, which the three-phonon rates already count, are subtracted from the four-phonon ones, and a rate that then falls below zero is set to zero.", "The direction of the lowest principal value lies 6° from the normal to a and b.", "The conductivity would be 10% higher without four-phonon scattering, and unchanged in the relaxation-time approximation.", "Our own correction for the longest sound waves, which phono3py's mesh samples poorly, gives 13% of the conductivity.", "The grains' walls are taken to scatter every phonon. The conductivity in grains includes 0.27 W/(m K) of tunnelling, which was calculated again with the walls' scattering added to the modes' widths. The values by axis within one grain include tunnelling.", "Tunnelling isn't calculated again for the mean values without four-phonon scattering and with one isotope of each element, but is held at 0.27 W/(m K).", "By the fitted force constants, the lowest optical mode at Γ is 112 cm⁻¹, with 68% of its kinetic energy on Cl and 29% on O (18% on O2 and 11% on O1); and the lowest mode of the waves that double the cell, at q = (0, 0, 1/2), is 67 cm⁻¹, moving the atoms mostly along a, with 40% of its kinetic energy on Ca, 33% on O (32% on O2), 15% on Cl and 12% on C. A mode can be low because its atoms are heavy, so these shares needn't show which atom is held most loosely.", "A separate calculation of its harmonic spectrum, by frozen waves, found no imaginary mode at its own wavevectors."]}, "run_times": {"this_property": ["Drawing of randomly displaced supercells: 2 s on 4 vCPUs (AMD EPYC).", "r²SCAN single point, 62 runs: from 5 s (80 atoms, 4 k-points) to 12 s (64 atoms, 2×2×2 k-mesh) on 16 vCPUs (AMD EPYC), summing to 8.3 min.", "r²SCAN single point, 28 runs: from 10 s (64 atoms, 2 k-points) to 18 s (64 atoms, 4 k-points) on 4 vCPUs (AMD EPYC), summing to 6.6 min.", "r²SCAN DFPT permittivity and Born charges with their ground state (16 atoms, 45 k-points, further k-points of its own for the field's response): 11 s on 16 vCPUs (AMD EPYC).", "phono3py and our own script, phonon Boltzmann transport with three-phonon scattering and randomly sampled four-phonon processes, after a fit of force constants to given forces (16 atoms, 490 three-phonon q-points): 37 min on 16 vCPUs (AMD EPYC).", "Together these used 13 vCPU-hours."]}}